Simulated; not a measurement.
{"formula": "MnAu4Al2", "space_group": "I4/mmm", "property": "orbital make-up of the electronic states", "method": {"name": "r²SCAN, with Löwdin's projections of the states", "program": "our DFT code", "known_error": "In our tests on 61 crystals, our DFT code and VASP agreed within 0.05 eV on a centre and 1 point on a share nine times in ten, but another choice of orbitals often changes a share by 10 to 60% of itself, and typically moves a centre by 0.1 eV, or by 0.3 for an early metal's d and 0.7 for a metal's p."}, "notes": ["Our DFT code projects the states on free atoms' orbitals, made orthogonal by Löwdin's method, and our own script averages over energy, so counts and shares are approximate.", "A shell's centre is the mean energy of the middle 80% of its filled states, over all its element's atoms, and its marks are the means around their 10% and 90% points. Its count includes its share of the bonds, so a formally empty shell has one too.", "Energies are from the Fermi level, and states are counted down to −12 eV, or −17 for Al 3p. A shell may have gaps between its marks, so its centre is a mean and needn't be a level. Weight in a distant band can pull a mark far out, and the centre too.", "Densities of states are of both spins, and are converged to about 5%, except beside narrow peaks and in dips. Those at the Fermi level are averaged over about 0.1 eV, so beside a steep edge they take in its tail.", "These states are calculated without spin–orbit coupling, which would split Au 5d.", "The remaining notes are on the crystal's structure and ground state.", "r²SCAN can give a metal moments that are too large, or that the real one lacks, and can choose the wrong order."], "caution": "Some of these results are doubtful; see the notes after them.", "values": {"filled_shells": {"Mn 3d": {"electrons_per_atom": 5.5, "centre_eV": -3.4, "lower_mark_eV": -5.9, "upper_mark_eV": -1.8}, "Au 5d": {"electrons_per_atom": 9.7, "centre_eV": -5.2, "lower_mark_eV": -6.7, "upper_mark_eV": -3.4}, "Al 3p": {"electrons_per_atom": 2.5, "centre_eV": -4.41, "lower_mark_eV": -8.1, "upper_mark_eV": -0.8}}, "states_at_the_fermi_level_per_eV_per_atom": 0.3, "mean_states_per_eV_per_atom_in_ranges_from_the_fermi_level": {"−1.5 to 0 eV": 0.32, "−0.3 to 0 eV": 0.31, "0 to 0.3 eV": 0.3, "0 to 1.5 eV": 0.33}, "shares_at_the_fermi_level_percent": {"Al 3p": 24, "Mn 3d": 15, "Au 5d": 13, "the rest": 48}, "states_at_the_fermi_level_per_eV_per_atom_of_its_element": {"Mn 3d": 0.32, "Au 5d": 0.068, "Al 3p": 0.25}}, "structure": {"cell": {"a": 6.269, "c": 6.197}, "sites": [["Mn", "2a", 0, 0, 0], ["Au", "8f", 0.25, 0.25, 0.25], ["Al", "4c", 0, 0.5, 0]], "relaxed_in": "r²SCAN", "starting_structure": "a calculated one from the Alexandria database"}, "ground_state": {"method": "r²SCAN", "program": "our DFT code", "energy_above_hull_meV_per_atom": 51, "magnetic_order": "antiferromagnetic"}, "notes_on_the_results": {"notes": ["Within 1.5 eV of the Fermi level the density of states, per eV and atom and averaged over about 0.1 eV, is highest (0.45) at the upper end of that range. Within 1.5 eV of the Fermi level it is lowest (0.27) at +1.10 eV.", "The rest of the states lies in shells that aren't named, such as most elements' outer s, or in no orbital, as between the atoms. At the Fermi level it is so large that the named shells are a poor description. Most metals' empty p shells aren't projected on, so their neighbours' counts and shares take in part of that weight."]}, "run_times": {"this_property": ["Our DFT code, r²SCAN single point with density of states (14 atoms, 6×6×6 k-mesh, 11×11×11 k-mesh for the density of states, spin-polarised): 35 s on 16 vCPUs (AMD EPYC)."]}}